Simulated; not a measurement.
{"formula": "Ni12SiSb3", "space_group": "P4/mmm", "property": "plasma frequency and Fermi velocity", "method": {"name": "r²SCAN", "program": "The DFT code and BoltzTraP2 26.3.1", "known_error": "In our tests on 28 metals, its plasma frequencies missed the measured ones by 13% in the median and were mostly too high, most of all in the magnets Fe and FeSn, at 1.7 and 2.6 times the measured."}, "notes": ["BoltzTraP2 interpolated the bands from 1710 irreducible k-points. The sums over the Fermi surface are at 300 K, without spin–orbit coupling. The plasma frequency is Drude's, unscreened. All electrons are taken to have one mean free path λ, which isn't calculated. Correlations that make electrons heavier are left out."], "structure": {"cell": {"a": 3.646, "c": 14.479}, "sites": [["Ni", "1a", 0, 0, 0], ["Ni", "1b", 0, 0, 0.5], ["Ni", "2g", 0, 0, 0.2421], ["Ni", "4i", 0, 0.5, 0.1117], ["Ni", "4i", 0, 0.5, 0.3712], ["Si", "1c", 0.5, 0.5, 0], ["Sb", "1d", 0.5, 0.5, 0.5], ["Sb", "2h", 0.5, 0.5, 0.2417]], "relaxed_in": "r²SCAN", "starting_structure": "a calculated one from the Alexandria database"}, "values": {"plasma_frequency_eV": 3.19, "rms_fermi_velocity_1e5_m_per_s": 2.42, "resistivity_times_mean_free_path_1e-16_ohm_m2": 13.2, "lowest_plasma_frequency_eV": 2.7, "highest_plasma_frequency_eV": 3.41, "resistivity_times_mean_free_path_along_best_axis_1e-16_ohm_m2": 11.4, "resistivity_times_mean_free_path_along_worst_axis_1e-16_ohm_m2": 19.1}, "ground_state": {"method": "r²SCAN", "program": "dft", "energy_above_hull_meV_per_atom": 41, "magnetic_order": "none"}, "notes_on_the_results": {"notes": ["The plasma frequency is 3.41 eV in the ab plane and 2.70 along c, with a root mean square of 3.19. On their own k-mesh, these sums have 0.80 states per eV and atom at the Fermi level.", "The resistivity times λ is 11.4 × 10⁻¹⁶ Ω m² in the ab plane and 19.1 along c, with a harmonic mean of 13.2."]}, "run_times": {"this_property": ["r²SCAN single point with band energies, 12 runs (16 atoms, 256 k-points): from 6 s (bands at 56 k-points) to 41 s (bands at 320 k-points) on 16 vCPUs, summing to 5.4 min.", "BoltzTraP2, band interpolation and Boltzmann transport, 5 runs (16 atoms, 13 bands): from 6 s (56 irreducible k-points) to 33 s (1,710 irreducible k-points) on 4 vCPUs (AMD EPYC), summing to 62 s.", "Together these used 90 vCPU-minutes."]}}